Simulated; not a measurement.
{"formula": "ZnGa2Se4", "space_group": "I-4", "property": "spin–orbit splittings at the band edges", "method": {"name": "r²SCAN with spin–orbit coupling", "program": "dft", "known_error": "In our tests on 11 semiconductors with no atom heavier than tellurium, r²SCAN's split-off energies were typically 5% under the measured ones (in Carrier and Wei, arXiv:cond-mat/0403409), while its gaps are usually too narrow, and its spin splittings have had only one test against measurement (Sakano et al., arXiv:1205.3005)."}, "notes": ["The bands, and so the gap, were made self-consistent with spin–orbit coupling, with no atom moved.", "The remaining notes are on the crystal's structure and ground state.", "The gap in r²SCAN is typically 20 to 30% too narrow, by our tests."], "structure": {"cell": {"a": 5.565, "c": 10.942}, "sites": [["Zn", "2a", 0, 0, 0], ["Ga", "2b", 0, 0, 0.5], ["Ga", "2c", 0, 0.5, 0.25], ["Se", "8g", 0.2362, 0.2571, 0.6322]], "relaxed_in": "r²SCAN", "starting_structure": "a calculated one from the Materials Project"}, "values": {"r²SCAN_gap_without_the_coupling_eV": 2.04, "r²SCAN_gap_with_the_coupling_eV": 1.91, "valence_top_at": "Γ", "conduction_bottom_at": "Γ", "valence_split_off_energy_eV": 0.38, "valence_spin_splitting_meV": 0, "valence_spin_splitting_coefficient_α_eV_Å": "under 0.05", "conduction_spin_splitting_meV": 0, "conduction_spin_splitting_coefficient_α_eV_Å": "under 0.05"}, "measured": ["Measured: band gap 2.2 eV (defect chalcopyrite, 298 K, approximate).", "Measured: band gap 2.47 eV (powder, 295 K, diffuse reflectance)."], "ground_state": {"method": "r²SCAN", "program": "dft", "energy_above_hull_meV_per_atom": 0, "magnetic_order": "none"}, "notes_on_the_results": {"notes": ["Without the coupling, the valence edge at Γ has three levels within 37 meV. With it, the second pair of levels there lies 26 meV lower than the first, and the third 399 meV lower. That fits one threefold level which the crystal field has split, with a split-off energy of 385 meV, though the levels' orbitals weren't examined.", "Without the coupling, the conduction edge isn't a threefold level that lies clear of the other bands, so it gets no split-off energy.", "Spins at the valence edge: the band's two branches lie within 1 meV of each other. Near Γ they have no splitting that is linear in k, or one with a coefficient under 0.05 eV Å.", "Spins at the conduction edge: the band's two branches lie within 1 meV of each other. Near Γ they have no splitting that is linear in k, or one with a coefficient under 0.05 eV Å."]}, "run_times": {"this_property": ["r²SCAN+SOC single point with band energies (7 atoms, 4×4×4 k-mesh, with a search for the band edges): 33 s on 16 vCPUs (AMD EPYC)."]}}